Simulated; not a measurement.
{"formula": "Cd6NiO8", "space_group": "Fm-3m", "property": "orbital make-up of the electronic states", "method": {"name": "r²SCAN+U (U = 2.4 eV on Ni), with Löwdin's projections of the states", "program": "our DFT code", "known_error": "In our tests on eleven compounds of Cr to Ni, VASP's U, which acts on other orbitals than our DFT code's, gave the d states 1 to 9 points more of the valence edge, in one made the lowest empty state another band's, and moved the d states' centre up by up to 0.4 eV and the anion's p down by up to 0.6 in the five where those were compared, while another choice of orbitals often changes a share by 10 to 60% of itself."}, "notes": ["Our DFT code projects the states on free atoms' orbitals, made orthogonal by Löwdin's method, and our own script averages over energy, so counts and shares are approximate.", "A shell's centre is the mean energy of the middle 80% of its filled states, over all its element's atoms, and its marks are the means around their 10% and 90% points. Its count includes its share of the bonds, so a formally empty shell has one too.", "What a shell has below the lowest energy that is counted, as in the 2s bands of N, O and F, is left out, so its count can be short.", "In our tests against measurement (in arXiv:1505.05245 and arXiv:2007.11150), r²SCAN put the d states of Zn and Cd 1.6 to 3.2 eV too high.", "Energies are from the valence-band top, and states are counted down to −12 eV, or −17 for Cd 4d. A shell may have gaps between its marks, so its centre is a mean and needn't be a level. Weight in a distant band can pull a mark far out, and the centre too.", "The U lowers the filled states of the shell that it acts on and raises the empty ones, so these figures depend on its size.", "The shares of the highest filled and the lowest empty state are means over any states that are degenerate with them. Those within 0.3 eV can differ, since a flatter band nearby can outweigh that state.", "The remaining notes are on the crystal's structure and ground state.", "In a compound of low-spin Fe, Co or Ni without moments, the gap in r²SCAN+U can be too wide as well as too narrow."], "caution": "Some of these results are doubtful; see the notes after them.", "values": {"filled_shells": {"Cd 4d": {"electrons_per_atom": 9.9, "centre_eV": -6.95, "lower_mark_eV": -7.5, "upper_mark_eV": -5.3}, "Ni 3d": {"electrons_per_atom": 8.0, "centre_eV": -3.84, "lower_mark_eV": -5.3, "upper_mark_eV": -1.9}, "O 2p": {"electrons_per_atom": 5.2, "centre_eV": -2.58, "lower_mark_eV": -6.1, "upper_mark_eV": -0.6}}, "shares_within_0.3_eV_of_the_valence_band_top_percent": {"O 2p": 86, "Cd 4d": 12, "Ni 3d": 1, "the rest": 1}, "shares_within_0.3_eV_of_the_conduction_band_bottom_percent": {"O 2p": 23, "Ni 3d": 21, "the rest": 55}, "shares_of_the_highest_filled_state_percent": {"O 2p": 88, "Cd 4d": 11, "the rest": 1}, "shares_of_the_lowest_empty_state_percent": {"O 2p": 4, "the rest": 96}}, "structure": {"cell": {"a": 9.232}, "sites": [["Cd", "24d", 0, 0.25, 0.25], ["Ni", "4a", 0, 0, 0], ["O", "8c", 0.25, 0.25, 0.25], ["O", "24e", 0.2068, 0, 0]], "relaxed_in": "r²SCAN+U (U = 2.4 eV on Ni)", "starting_structure": "a calculated one from the Open Quantum Materials Database"}, "ground_state": {"method": "r²SCAN+U", "program": "our DFT code", "energy_above_hull_meV_per_atom": 26, "magnetic_order": "none"}, "notes_on_the_results": {"notes": ["The rest of the states lies in shells that aren't named, such as most elements' outer s, or in no orbital, as between the atoms. At the conduction-band bottom it is so large that the named shells are a poor description. Most metals' empty p shells aren't projected on, so their neighbours' counts and shares take in part of that weight."]}, "run_times": {"this_property": ["Our DFT code, r²SCAN+U single point with density of states (15 atoms, 6×6×6 k-mesh, 11×11×11 k-mesh for the density of states): 12 s on 16 vCPUs (Intel Xeon)."]}}